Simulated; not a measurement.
{"formula": "Tb2Rh3Ge5", "space_group": "Ibam", "property": "Bader charges", "method": {"name": "r²SCAN, with Bader's analysis of the density", "program": "our DFT code", "known_error": "In our tests on ten compounds of lanthanides with 4f in the core, our DFT code's charge on the lanthanide was 0.03 to 0.08 e higher than VASP's, and no other element's differed by more."}, "notes": ["Sites are numbered by element in the order of the structure's list, and are given only where an element's atoms differ by 0.05 e or more.", "A Bader charge is not an oxidation state: in a salt it's usually smaller, and in an alloy it also counts how the atoms share the space.", "Our own script averages the atoms' charges, and gives any maximum of the density on a bond between two like atoms of a non-metal or metalloid to those atoms.", "Electrons between the atoms, as in an electride, count as an atom's unless the density has a maximum there.", "The remaining notes are on the crystal's structure and ground state.", "Tb is calculated as trivalent, with its 4f electrons held in the core, so their moment and levels are left out. Its PAW file is pslibrary's, regenerated with an added f projector that was set by agreement with VASP."], "caution": "The crystal's structure or ground state is in some doubt; see the notes after the results.", "values": {"mean_charges_e": {"Tb": 1.64, "Rh": -0.87, "Ge": -0.14}, "charges_of_unlike_sites_e": {"Rh1": -0.64, "Rh2": -0.99, "Ge1": -0.06, "Ge2": -0.11, "Ge3": -0.2}, "mean_basin_volumes_Å3": {"Tb": 16.9, "Rh": 19.3, "Ge": 17.1}}, "structure": {"cell": {"a": 10.049, "b": 11.871, "c": 5.943}, "sites": [["Tb", "8j", 0.229, 0.3657, 0], ["Rh", "4a", 0, 0, 0.25], ["Rh", "8j", 0.1068, 0.642, 0], ["Ge", "4b", 0.5, 0, 0.25], ["Ge", "8g", 0, 0.2206, 0.25], ["Ge", "8j", 0.1629, 0.0981, 0]], "relaxed_in": "r²SCAN", "starting_structure": "a calculated one from the Materials Project"}, "ground_state": {"method": "r²SCAN", "program": "our DFT code", "energy_above_hull_meV_per_atom": 0, "magnetic_order_without_4f_moments": "ferromagnetic", "kind_of_order_is_decided_in_this_method": false}, "notes_on_the_results": {"notes": ["The remaining notes are on the crystal's structure and ground state.", "The crystal's relaxation began in space group C2/c with 20 atoms in the primitive cell, and ended within 0.03 Å of the higher symmetry of space group Ibam.", "The magnetic order is undecided, since the lowest states are too close to rank with confidence. DFT often gives a metal weak moments, outside its 4f shells, that the real one lacks, so this one's may not be real. In the real crystal, ordered 4f spins can induce such weak moments, and set their order."]}, "run_times": {"this_property": ["Our DFT code, r²SCAN single point with Bader charges (20 atoms, 288 k-points, spin-polarised): 3.8 min on 16 vCPUs (Intel Xeon)."]}}